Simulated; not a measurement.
{"formula": "SrInTaO5", "space_group": "C2/c", "property": "band gap under pressure", "method": {"name": "r²SCAN, from cells of slightly less and more volume with the shape and atoms relaxed, at 0 K", "program": "dft", "known_error": "In our tests of r²SCAN on nine mostly stiff crystals without moments, the gap's dE/d ln V was on average 1.0 eV from the measured one and its dE/dP 7 meV per GPa, though a soft crystal's error per GPa can be many times that."}, "notes": ["The slopes leave out spin–orbit coupling, which can change them.", "The remaining notes are on the crystal's structure and ground state.", "In a wide-gap oxide of Ti, V, Nb, Ta, Mo or W, the gap in r²SCAN is typically 0 to 15% below the measured edge of absorption, by our tests."], "caution": "Some of these results are doubtful; see the notes after them.", "structure": {"cell": {"a": 7.091, "b": 9.601, "c": 7.678, "beta": 113.99}, "sites": [["Sr", "4e", 0, 0.3234, 0.25], ["In", "4e", 0, 0.6885, 0.25], ["Ta", "4a", 0, 0, 0], ["O", "4e", 0, 0.0516, 0.25], ["O", "8f", 0.0956, 0.196, 0.5801], ["O", "8f", 0.2068, 0.4515, 0.9198]], "relaxed_in": "r²SCAN", "starting_structure": "a guess, made by putting other elements into a known structure and scaling its cell"}, "values": {"gap_slope_with_pressure_meV_per_GPa": 79.7, "gap_slope_with_log_volume_eV": -6.01, "least_direct_gap_slope_with_log_volume_eV": -5.88, "hydrostatic_bulk_modulus_GPa": 75.5}, "ground_state": {"method": "r²SCAN", "program": "dft", "energy_above_hull_meV_per_atom": 105, "band_gap_eV": 3.3, "band_gap_with_spin_orbit_eV": 3.3, "magnetic_order": "none"}, "notes_on_the_results": {"notes": ["With 2% less and more volume (steps of 0.02 in ln V), and the shape and atoms relaxed, the pressure changes by +1.52 and −1.50 GPa, which is a bulk modulus of 75.5 GPa. Each 1% of volume changes a by 0.92%, b by 0.06% and c by 0.40%, and the angles too.", "The r²SCAN gap changes by +119 meV when squeezed and by −121 meV when stretched, so dE/d ln V is −6.01 eV and dE/dP is 79.7 meV per GPa.", "The least direct gap changes by +118 meV when squeezed and by −117 meV when stretched, so its dE/d ln V is −5.88 eV and its dE/dP is 77.9 meV per GPa.", "Its elastic constants didn't settle whether the structure is mechanically stable, and these results are for it with its symmetry kept."]}, "run_times": {"this_property": ["r²SCAN relaxation in a fixed cell, 7 runs (16 atoms, 160 k-points): from 11 s (1 step) to 22 s (4 steps) on 16 vCPUs, summing to 2.2 min.", "r²SCAN single point with band energies, 3 runs (16 atoms, 45 k-points, bands at 58 k-points): 8 to 11 s each on 16 vCPUs (AMD EPYC), summing to 28 s.", "Together these used 42 vCPU-minutes."]}}